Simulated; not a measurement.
{"property": "binding of a point defect to a dislocation", "host": "GaAs", "host_structure": "zinc-blende", "dislocation": "perfect 60° dislocation", "burgers_vector": "1/2⟨110⟩, 4.01 Å long", "line": "⟨110⟩", "glide_plane": "{111}", "core": "Ga core", "form": "glide set, with a 5/7 ring and a single period (rings as seen along the line)", "defect": "O in place of As", "series": ["Substitutes for As, and its vacancy, at the perfect 60° dislocation (Ga core) in GaAs, by defect", "O in place of As at the dislocations of GaAs, by dislocation"], "definition": "The defect's energy in the perfect crystal less that at its best place found at the core, each over the same cell without it, so that a positive value means attraction. The defect is defined by the atoms added and removed, and may take any shape. The main value has the Fermi level at the middle of each method's own gap, and on each side the charge that HSE06 makes stable there, among those found. The cores' own bands keep their filling.", "cell": "A periodic cell of 576 atoms, 16.0 Å long along the line, has two straight dislocations of opposite sign. Each lies 20 Å from the nearest other, and the cell was strained to cancel its mean stress, except along the line. They were begun undissociated, and the cell is too small for widely split partials. The two cores are chemically unlike, and can carry opposite charges, which shifts each one's electrostatic potential. One dislocation takes the defect.", "method": "Plane-wave PAW DFT in our DFT code, at 0 K, with no vibrations or spin–orbit coupling. Every run has a cutoff of 330 eV (the middle of its fade, and below the program's default for many elements), with our DFT code's larger frozen core for As, and Gaussian smearing of 0.01 eV. r²SCAN relaxed the structures, at its own lattice. The values in HSE06 and a dielectric-dependent r²SCAN hybrid (8.6% exact exchange, which is 1/ε∞ in r²SCAN) are single points on those. Each supercell's energy follows our DFT code's search for lower electronic states, magnetic ones included. The reference is a perfect supercell of 576 atoms with the same length along the line. Forces are under 0.02 eV/Å, at the k-point (¼, ¼, ¼). Charged cells have Kumagai and Oba's correction, with r²SCAN's static permittivity (a mean of 13.7), and the two cells are aligned by the potential at the atoms farthest from the cores. A charge counts only where our own test finds its carriers bound to the defect, and not spread through the cell or along a core. A carrier that only a hybrid's own relaxation would trap is missed.", "search": "At the core the learned potential PET-MAD made 57 relaxations, from unlike sites and from random leaps. At each charge of the main search another learned potential relaxed 37 starts. DFT relaxed 23 structures: the lowest of those and some sites picked for their strain or bonding, and at other charges its own lowest and some with a bond opened. The perfect crystal was searched likewise, with 9 in DFT.", "known_errors": "This kind of calculation missed its small check against measurements. In Si, r²SCAN binds neutral O 44% and neutral B 90% more strongly than measured, and neutral Au 53% more weakly, though measurements average over sites. A weaker check of sites, mostly against images of nitride alloys, passed with 9 of 10: in eight cases in GaN, AlN and diamond (four from one experiment) r²SCAN puts the solute on the observed side of the core, as its size alone would, and in GaN it picks the dislocation that gathers more Al, but not the one that gathers more Mg. Binding energies in other hosts, and the charge levels, are unchecked. In 15 repeats, a cell with 1.8 times the atoms changed r²SCAN's binding by 0.025 eV (3%) on average, and by up to 0.08 eV (20%) for a charged dopant in GaAs. In 5, a longer line changed it by 0.016 eV (1%) on average. In 29 random cases, two searches from different seeds, one twice as wide and neither with exchanges of atoms, gave main values within 0.05 eV in 25. For a vacancy and an interstitial in SiC they differed by 0.6 and 0.7 eV (19 and 66%). In 6 cases the energy at some charge differed by over 0.1 eV, so the other charges and the levels are less sure. On 67 bindings in 14 semiconductors, r²SCAN in VASP differed by 0.024 eV (2%) on average, and at most by 0.18 eV (43%), for Cu in InP. That leaves out five in which VASP ended in another spin state, and those in which it gave no value. In 58 tests of r²SCAN, PBEsol and RPBE on small cells, these settings gave forces within 0.5% of those at 600 eV with the default cores.", "doubts": ["A charged defect's binding here includes the electrostatic potential of a charged line, which depends on the distance to the other core, and in a real crystal on its screening."], "charge": {"at_the_core": -1, "in_the_perfect_crystal": 1}, "binding_energy_eV": {"r²SCAN": 1.58, "HSE06": 1.51, "dielectric-dependent r²SCAN hybrid": 1.62}, "agreement": "All find attraction. They span 0.11 eV, or 7% of their mean size.", "by_charge": {"+1": {"r²SCAN at the core": "3 Ga at 1.95–1.98 Å, 0.0 μB", "r²SCAN in the perfect crystal": "3 Ga at 2.01 Å, 0.0 μB", "binding_eV": {"r²SCAN": 1.01, "HSE06": 1.01}}, "0": {"r²SCAN at the core": "4 Ga at 2.05–2.25 Å, 1.0 μB", "r²SCAN in the perfect crystal": "3 Ga at 2.00 Å, 1.0 μB", "binding_eV": {"r²SCAN": 1.38}}, "−1": {"r²SCAN at the core": "3 Ga at 1.90–2.00 Å, 0.0 μB", "r²SCAN in the perfect crystal": "3 Ga at 1.93–2.03 Å, 0.0 μB", "binding_eV": {"r²SCAN": 2.07, "HSE06": 2.1}}, "−3": {"r²SCAN at the core": "3 Ga at 1.87–2.01 Å, 0.0 μB, but not stable while the clean core is neutral, so the core itself may hold these carriers", "r²SCAN in the perfect crystal": "leaves electrons in a band"}}, "charge_levels": {"about": "Transitions between the charges that count, in eV above the perfect crystal's valence edge, so with no shallow, hydrogen-like ones. HSE06 has only the charges that r²SCAN makes stable in or near its gap, at the core or in the crystal. The core's are given only within the window in which the clean core stays neutral, as judged by the clean array's bands and by opening or forming a bond to trap two carriers, with like trials of one.", "r²SCAN": {"crystal's_gap": 0.96, "in_the_perfect_crystal": {"+1/−1": 0.72}, "window": [0.16, 0.72], "at_the_core": {"+1/−1": 0.19}, "binding_eV_with_the_Fermi_level_at_the_window's_ends": [1.01, 2.06]}, "HSE06": {"crystal's_gap": 1.36, "in_the_perfect_crystal": {"+1/−1": 0.97}, "window": [0.17, 1.08], "at_the_core": {"+1/−1": 0.43}, "binding_eV_with_the_Fermi_level_at_the_window's_ends": [1.01, 2.1]}}, "by_place": {"about": "r²SCAN's binding at each unlike place that it relaxed, with the charge +1 there and in the perfect crystal. It leaves out 1 where the defect didn't hold that charge or the other dislocation changed, which may be lower.", "columns": ["x from the core's middle (Å)", "y", "the clean site's volume (% over the crystal's)", "nearest atoms", "binding (eV)"], "rows": [[-0.3, 3.1, -5.9, "3 Ga at 1.95–1.98 Å", 1.01], [2.9, 3.0, -4.8, "3 Ga at 1.95–1.99 Å", 1.0], [-0.1, 3.2, -5.9, "3 Ga at 1.88–1.94 Å", 0.96], [-0.4, 3.2, -5.9, "3 Ga at 1.95–2.02 Å", 0.91], [-0.5, 3.3, -5.9, "4 Ga at 2.07–2.17 Å", 0.87], [-1.8, -0.4, 2.1, "3 Ga at 1.89–2.04 Å", 0.67], [-0.9, -3.7, 15.2, "3 Ga at 1.98–2.07 Å", -0.08], [8.8, -10.4, 0.2, "3 Ga at 2.02 Å", -0.1, "between the dislocations"]]}, "structures_in_r²SCAN": {"about": "Of the main states. Atoms are given in Å from the guest, with z along the line, and at the core y normal to {111}. The crystal's nearest neighbours are 2.45 Å apart. A Löwdin charge depends on its basis, and suits only a comparison of the two places.", "clean_core": {"period_ang": 4.01, "in_8.02_ang_of_line": {"rings_of_3_4_5_or_7_atoms": {"5": 2, "7": 6}, "atoms_without_their_four_usual_neighbours": {"Ga bonded to 2 As and 1 Ga": 2, "Ga bonded to 3 As and 1 Ga": 2}}, "shortest_and_longest_bonds_ang": {"Ga–As": [2.38, 2.65], "Ga–Ga": [2.42, 2.42]}, "least_and_greatest_bond_angle_deg": [93, 143]}, "at_the_core": {"ang_from_the_core's_middle": 3.1, "side": "the extra half-plane's (compressed)", "clean_site's_Voronoi_volume_percent_over_the_crystal's": -5.9, "clean_site's_neighbours": {"Ga": 4}, "electron's_potential_energy_at_the_clean_site_over_the_far_atoms'_eV": 0.1, "nearest_atoms": "3 Ga at 1.90–2.00 Å", "ang_off_its_site": 0.85, "host_atoms_that_moved_over_0.3_bonds": 1, "Lowdin_charge_e": -0.69, "moment_added_to_the_cell_muB": 0.0, "charge_correction_eV": 0.05, "atoms": ["O 0.00 0.00 0.00", "Ga -1.30 0.81 -1.13", "Ga 1.68 0.86 0.35", "Ga -0.36 -1.15 1.60", "Ga -0.06 -2.13 -2.43", "Ga -1.56 0.62 2.81", "As 2.88 0.03 -1.58", "As -0.42 0.09 -3.30", "Ga 1.86 -2.15 2.24", "As 2.68 0.14 2.45", "Ga 2.23 -2.32 -1.73", "As -3.56 -0.07 -0.87", "As 1.71 3.27 0.58", "As -1.59 3.23 -1.17", "As -1.93 -3.11 1.33", "Ga 1.81 0.94 -3.50", "Ga -3.30 -2.51 -0.64", "Ga 0.64 4.14 -1.37"]}, "in_the_perfect_crystal": {"nearest_atoms": "3 Ga at 2.01 Å", "ang_off_its_site": 0.49, "host_atoms_that_moved_over_0.3_bonds": 0, "Lowdin_charge_e": -0.67, "moment_added_to_the_cell_muB": 0.0, "charge_correction_eV": 0.06, "atoms": ["O 0.00 0.00 0.00", "Ga -1.16 0.82 1.43", "Ga -0.16 -1.99 -0.28", "Ga 1.82 0.82 -0.28", "Ga -1.61 1.14 -2.79", "As -0.19 0.14 3.59", "As 0.94 -3.07 1.63", "As 3.21 0.14 1.63", "As -1.34 3.32 1.52", "As -3.57 0.15 1.52", "As 3.12 0.15 -2.32", "As 0.89 -2.99 -2.32", "As 2.00 3.32 -0.39", "As -2.46 -2.99 -0.39", "Ga 3.26 -2.31 1.64", "Ga -0.22 -2.31 3.65", "Ga 2.10 0.97 3.65"]}}, "run_times": ["r²SCAN relaxation of the host alone in the dipole's cell, with a search for lower electronic states, in our DFT code (576 atoms): 45 s on one H200.", "a search of a defect's sites and shapes, with the learned potential PET-MAD, 2 runs (576 atoms): 309 to 365 s each on 16 vCPUs (AMD EPYC).", "r²SCAN relaxation of the defect in the dipole's cell, with a search for lower electronic states, in our DFT code, 23 runs (576 atoms): 49 to 149 s each on one H100.", "relaxations with a learned potential, and not DFT, 8 runs (576 atoms): 5 to 15 s each on one shared H100.", "r²SCAN relaxation of the host after the guest has left, in the dipole's cell, with a search for lower electronic states, in our DFT code, 4 runs (576 atoms): 54 to 73 s each on one H100.", "HSE06 single point of the defect in the dipole's cell, with a search for lower electronic states, in our DFT code, 3 runs (576 atoms): 114 to 117 s each on one H100.", "HSE06 single point of the host alone in the dipole's cell, with a search for lower electronic states, in our DFT code (576 atoms): 92 s on one H200.", "r²SCAN relaxation of carriers that the clean core traps, in the dipole's cell, with a search for lower electronic states, in our DFT code, 5 runs (576 atoms): 67 to 129 s each on one H100.", "r²SCAN relaxation of carriers that the clean core traps, in the dipole's cell, with a search for lower electronic states, in our DFT code (576 atoms): 73 s on one H200.", "dielectric-dependent r²SCAN hybrid single point of the defect in the dipole's cell, with a search for lower electronic states, in our DFT code (576 atoms): 139 s on one H100.", "dielectric-dependent r²SCAN hybrid single point of the host alone in the dipole's cell, with a search for lower electronic states, in our DFT code (576 atoms): 111 s on one H200.", "r²SCAN relaxation of the host alone in the perfect supercell, with a search for lower electronic states, in our DFT code (576 atoms): 41 s on one H100.", "r²SCAN relaxation of the defect in the perfect supercell, with a search for lower electronic states, in our DFT code, 9 runs (576 atoms): 45 to 112 s each on one H100.", "HSE06 single point of the defect in the perfect supercell, with a search for lower electronic states, in our DFT code, 2 runs (576 atoms): 108 to 112 s each on one H100.", "HSE06 single point of the host alone in the perfect supercell, with a search for lower electronic states, in our DFT code (576 atoms): 87 s on one H200.", "dielectric-dependent r²SCAN hybrid single point of the defect in the perfect supercell, with a search for lower electronic states, in our DFT code (576 atoms): 129 s on one H100.", "dielectric-dependent r²SCAN hybrid single point of the host alone in the perfect supercell, with a search for lower electronic states, in our DFT code (576 atoms): 114 s on one H200."]}